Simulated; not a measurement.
{"formula": "Tl2PbVCl6", "space_group": "P-1", "property": "altermagnetism and spin splitting", "method": {"name": "r²SCAN+U+rVV10 (U = 1 eV on V)", "program": "dft", "known_error": "Its classing of a given order agreed with a second analysis for all 137 antiferromagnets in our tests, so it is as sure as the calculated order and structure."}, "notes": ["These values belong to the calculated collinear order, which may well not be the real one, and another order would have others.", "The values leave out spin–orbit coupling.", "The remaining notes are on the crystal's structure and ground state.", "In our tests on five chlorides and bromides, the gap in r²SCAN with a U was up to 1.5 eV too narrow.", "With spin–orbit coupling a gap in r²SCAN+U+rVV10 is usually too narrow, so it needn't be nearer the real one than the gap without.", "r²SCAN+U+rVV10 can choose the wrong magnetic order, or give one to a crystal that really has none."], "caution": "The crystal's structure or ground state is in some doubt; see the notes after the results.", "structure": {"cell": {"a": 7.148, "b": 7.296, "c": 7.256, "alpha": 62.47, "beta": 60.59, "gamma": 62.64}, "sites": [["Tl", "2i", 0.2425, 0.2709, 0.2571], ["Pb", "1a", 0, 0, 0], ["V", "1h", 0.5, 0.5, 0.5], ["Cl", "2i", 0.2153, 0.6938, 0.3154], ["Cl", "2i", 0.2198, 0.6579, 0.8076], ["Cl", "2i", 0.3601, 0.1794, 0.6971]], "relaxed_in": "r²SCAN+U+rVV10 (U = 1 eV on V)", "starting_structure": "a calculated one from the Alexandria database"}, "values": {"is_altermagnet": false, "largest_spin_moment_within_a_sphere_μB": 2.48}, "ground_state": {"method": "r²SCAN+U+rVV10", "program": "dft", "energy_above_hull_meV_per_atom": 46, "magnetic_order": "antiferromagnetic", "kind_of_order_is_decided_in_this_method": false}, "notes_on_the_results": {"notes": ["In the calculated order, spins are parallel out to 7.15 Å, and opposed in all of the V–V pairs at 7.26 Å and in none at 7.30 Å. The real crystal's pattern can be another.", "It isn't an altermagnet, since a translation takes one spin's atoms to the other's, which makes the two spins' bands the same at every k-point. None of the orders that were searched is one.", "The remaining notes are on the crystal's structure and ground state.", "The magnetic order is undecided, since the lowest states are too close to rank with confidence. The spins lie 7.1 Å or more apart and hardly couple, so they would be paramagnetic at all but the lowest temperatures.", "The gap depends on the order: in r²SCAN+U+rVV10 and on the same k-points, another state, with a net moment of 3.0 μB per formula unit, has a gap that is 0.16 eV narrower."]}}